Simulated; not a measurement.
{"formula": "BaCdV2O7", "space_group": "Pnma", "property": "electric field gradients and quadrupole couplings", "method": {"name": "r²SCAN", "program": "dft", "known_error": "In our tests on 74 crystals, 83 quadrupole couplings of various elements lay typically 10% from the measured ones, and within 25% four times in five, though small ones can be far off."}, "notes": ["The gradients are for atoms at rest. Vzz is the tensor's principal value of largest size. A coupling is the size of eQVzz/h, for the isotope's tabulated quadrupole moment Q (Stone, IAEA, INDC(NDS)-0833, 2021). A site's number counts its element's sites in the structure's order.", "The remaining notes are on the crystal's structure and ground state.", "In our tests on thirteen oxides of pentavalent V, the gap in r²SCAN was from 13% narrower than the measured one to 30% wider, and more often wider."], "caution": "Some of these results are doubtful; see the notes after them.", "structure": {"cell": {"a": 15.404, "b": 5.699, "c": 7.437}, "sites": [["Ba", "4c", 0.2133, 0.25, 0.1425], ["Cd", "4c", 0.4489, 0.25, 0.3823], ["V", "4c", 0.1413, 0.25, 0.6656], ["V", "4c", 0.44, 0.25, 0.8022], ["O", "4c", 0.0354, 0.25, 0.5607], ["O", "4c", 0.2231, 0.25, 0.5214], ["O", "4c", 0.3492, 0.25, 0.9178], ["O", "8d", 0.0578, 0.5108, 0.1615], ["O", "8d", 0.1509, 0.0111, 0.8005]], "relaxed_in": "r²SCAN", "starting_structure": "a calculated one from the Materials Project"}, "values": {"sites": {"Ba": {"Vzz_1e21_V_per_m2": -8.94, "asymmetry": 0.96, "isotope": "137Ba", "quadrupole_coupling_size_MHz": 51.0, "highest_NQR_line_MHz": 29.1}, "Cd": {"Vzz_1e21_V_per_m2": 12.6, "asymmetry": 0.23}, "V1": {"Vzz_1e21_V_per_m2": -2.41, "asymmetry": 0.69, "Vzz_axis": "towards a neighbouring O", "isotope": "51V", "quadrupole_coupling_size_MHz": 3.03, "highest_NQR_line_MHz": 0.616}, "V2": {"Vzz_1e21_V_per_m2": -3.42, "asymmetry": 0.06, "Vzz_axis": "towards a neighbouring O", "isotope": "51V", "quadrupole_coupling_size_MHz": 4.3, "highest_NQR_line_MHz": 0.921}, "O1": {"Vzz_1e21_V_per_m2": 2.81, "asymmetry": 0.06, "isotope": "17O", "quadrupole_coupling_size_MHz": 1.74, "highest_NQR_line_MHz": 0.522}, "O2": {"Vzz_1e21_V_per_m2": -1.25, "asymmetry": 0.85, "isotope": "17O", "quadrupole_coupling_size_MHz": 0.771, "highest_NQR_line_MHz": 0.209}, "O3": {"Vzz_1e21_V_per_m2": -1.17, "asymmetry": 0.69, "isotope": "17O", "quadrupole_coupling_size_MHz": 0.724, "highest_NQR_line_MHz": 0.202}, "O4": {"Vzz_1e21_V_per_m2": 3.7, "asymmetry": 0.67, "isotope": "17O", "quadrupole_coupling_size_MHz": 2.29, "highest_NQR_line_MHz": 0.639}, "O5": {"Vzz_1e21_V_per_m2": 4.07, "asymmetry": 0.59, "isotope": "17O", "quadrupole_coupling_size_MHz": 2.52, "highest_NQR_line_MHz": 0.713}}}, "ground_state": {"method": "r²SCAN", "program": "dft", "energy_above_hull_meV_per_atom": 2, "magnetic_order": "none"}, "notes_on_the_results": {"notes": ["By Löwdin's projections, V1's d orbitals hold 3.30 electrons, and dxy + dx²−y² − (dxz + dyz)/2 − dz² is −0.12, with z along the axis of Vzz; V2's d orbitals hold 3.29 electrons, and dxy + dx²−y² − (dxz + dyz)/2 − dz² is −0.16, with z along the axis of Vzz. These counts move charge from anions to cations, so they compare only between sites with like neighbours, and to about 0.03 electron. A positive imbalance makes Vzz more positive, but uneven p orbitals, which aren't counted, often outweigh it.", "Where the asymmetry is near 1, Vzz's sign and axis say little."]}, "run_times": {"this_property": ["r²SCAN single point with electric field gradients (44 atoms, 60 k-points): 21 s on 16 vCPUs (Intel Xeon).", "r²SCAN single point (44 atoms, 60 k-points): 65 s on 16 vCPUs (Intel Xeon).", "Together these used 23 vCPU-minutes."]}}